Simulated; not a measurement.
{"formula": "CsMoO2F3", "space_group": "Imma", "property": "Bader charges", "method": {"name": "r²SCAN, with Bader's analysis of the density", "program": "our DFT code", "known_error": "In our tests on over 100 crystals, our DFT code's and VASP's mean charges of an element differed by 0.01 e in the median, and by about 0.3 e at most, in perchlorates, where our DFT code's match a calculation with all the electrons."}, "notes": ["Sites are numbered by element in the order of the structure's list, and are given only where an element's atoms differ by 0.05 e or more.", "A Bader charge is not an oxidation state: in a salt it's usually smaller, and in an alloy it also counts how the atoms share the space.", "Our own script averages the atoms' charges, and gives any maximum of the density on a bond between two like atoms of a non-metal or metalloid to those atoms.", "The remaining notes are on the crystal's structure and ground state.", "In a wide-gap oxide of Ti, V, Nb, Ta, Mo or W, the gap in r²SCAN is typically 0 to 15% below the measured edge of absorption, by our tests."], "structure": {"cell": {"a": 5.615, "b": 6.411, "c": 14.268}, "sites": [["Cs", "4e", 0, 0.25, 0.6299], ["Mo", "4e", 0, 0.25, 0.135], ["O", "8i", 0.2355, 0.25, 0.0605], ["F", "4c", 0.25, 0.25, 0.25], ["F", "8h", 0, 0.0394, 0.8333]], "relaxed_in": "r²SCAN", "starting_structure": "a measured one from the Crystallography Open Database"}, "values": {"mean_charges_e": {"Cs": 0.95, "Mo": 2.91, "O": -0.86, "F": -0.72}, "charges_of_unlike_sites_e": {"F1": -0.77, "F2": -0.69}, "mean_basin_volumes_Å3": {"Cs": 36.1, "Mo": 9.0, "O": 19.0, "F": 15.1}}, "ground_state": {"method": "r²SCAN", "program": "our DFT code", "energy_above_hull_meV_per_atom": 0, "magnetic_order": "none"}, "run_times": {"this_property": ["Our DFT code, r²SCAN single point with Bader charges (14 atoms, 147 k-points): 18 s on 4 vCPUs (AMD EPYC)."]}}